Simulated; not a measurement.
{"material": "amorphous SiO₂/largely crystalline HfO₂ with an oxide layer of 75% V and 25% Sn", "family": "dipole layers between amorphous silica and largely crystalline hafnia", "design": {"dopant": "Sn", "codopant": "V", "share": 75}, "added_cations_1e14_per_cm2": {"Sn": 1.81, "V": 5.44}, "method": "Learned potentials made this structure. NEP89 quenched the two films, and PET-MAD relaxed them, and then, with every mass set to 25 u, melted the middle of the stack at 5000 K, held it at 3200 K for 4.5 ps, cooled it to 1400 K in 9 ps and then to 100 K, and relaxed it. r²SCAN at 500 eV (PAW, Γ point, dipole correction) then relaxed it for up to 12 steps, towards 0.12 eV/Å. Atoms tagged 0 stayed where the potentials put them, and those tagged 2 moved as one body. The undoped stacks' and crystalline oxides' values were calculated beforehand in the DFT code, with the same PAW files. A threshold shift is the vacuum step of a blank, which is the same stack with a layer of HfO₂, less this stack's.", "check_against_measurements": "This method missed its check: for six elements, differences between mean shifts were 0.32 V off, where 0.25 was allowed and predicting no change gives 0.44. That supports a large change's direction, and not its size. The other quantities are unchecked. No measured shift was compared for Sn. No measured shift was compared for V.", "limits": "There is no silicon channel, gate metal or fixed charge, and the layer was put at the interface by hand. The potentials have no explicit long-range electrostatics. PET-MAD's energies favour large dipoles more than r²SCAN's do, so it probably exaggerates differences between layers. The slab's free faces can set its gap. The melt's height is fixed by an assumed volume for each oxide, which the added thickness mostly repeats.", "note": "This is one small glass. Its step scatters from glass to glass by 0.6 to 1.2 V, depending on the layer, so only the mean of many is a prediction. A state's shares are as the DFT code divides it among the atoms, and another division would give other shares.", "zero_of_the_shifts": "The blank only adds HfO₂ to HfO₂, which should shift nothing, yet its vacuum step lies 0.26 ± 0.05 V from that of the stack with no layer, for an unknown cause. So the zero of these shifts is unsure by about that much, and those from the blank were mostly more negative than the measured ones. This layer's mean shift is negative from the blank and positive from the stack with no layer, so the calculation doesn't show which way it moves a threshold.", "threshold_shift_of_all_cells_V": {"mean": -0.144, "standard_error": 0.078, "cells": 119, "mean_from_the_stack_with_no_layer": 0.134}, "left_out_of_the_mean_because": "the gap was under 0.2 eV", "r2SCAN": {"vacuum_step_hafnia_less_silica_eV": -2.187, "slab_gap_eV": 0.017, "highest_filled_state_shares": {"O": 0.96, "Si": 0.04, "Hf": 0.0, "V": 0.0, "Sn": 0.0}, "lowest_empty_state_shares": {"O": 0.24, "Si": 0.0, "Hf": 0.02, "V": 0.73, "Sn": 0.0}, "threshold_shift_V": 0.579, "largest_force_left_eV_per_angstrom": 0.11, "dopants": {"Sn": {"effective_coordination_number": 4.66, "oxygen_bond_angstrom": 2.001, "share_of_its_oxygens_on_Si": 0.5, "share_of_its_oxygens_on_Hf": 0.2}, "V": {"effective_coordination_number": 3.9, "oxygen_bond_angstrom": 1.725, "share_of_its_oxygens_on_Si": 0.13, "share_of_its_oxygens_on_Hf": 0.61}}, "Si_O_Si_bridges": 44, "oxygens_on_one_Si": 8, "O_O_bonds": 0}, "structure_from_the_learned_potentials": {"cell_angstrom": [10.5, 10.5, 30.0], "elements": "O O O Si O Si O Si O O O Si Si O Si O Si O O Si O O O Si Si O O O Si Si O Si O Si O Si O Si O Si O O Si O Si O O O O Si O O O O O O O O O O Si O Si O Si O O O O O Si O Hf Hf O Hf O O O O O O Hf O Hf Hf O Hf O Hf O O O O O Hf Hf Hf O O Hf O Hf O O O O Hf Hf O O O Hf O O O Hf O O Hf O O O Hf O O O O O O Hf O Hf O O O Hf O O Hf O O Hf O O O V O O O Sn V O O O O O V O V V O O O O O Sn V O O O", "tags": "111010011010001111101001000000111001010101100100101101010011110010001110222112122122121111221112111212121121212122121122212221212111212212121221111111111111111111111111111", "positions_angstrom": [[3.109, 7.954, 11.496], [2.275, 3.54, 10.538], [4.776, 1.014, 10.109], [3.048, 6.274, 8.61], [5.338, 8.736, 10.55], [3.704, 4.766, 6.145], [3.866, 1.414, 7.656], [5.363, 2.053, 11.252], [0.143, 3.995, 16.9], [5.513, 8.206, 5.53], [6.784, 5.653, 12.124], [8.765, 9.824, 6.463], [5.03, 0.634, 8.472], [2.208, 0.648, 5.707], [3.865, 0.727, 13.25], [9.194, 0.716, 12.549], [3.832, 8.478, 10.107], [6.725, 1.555, 12.025], [8.52, 1.559, 10.016], [8.962, 6.721, 6.654], [4.716, 6.87, 13.406], [8.94, 5.704, 7.934], [10.147, 10.12, 5.619], [3.24, 7.013, 12.814], [7.987, 1.631, 8.45], [7.657, 6.452, 5.684], [0.04, 3.918, 9.091], [5.44, 9.821, 7.581], [5.764, 9.775, 5.974], [8.961, 4.293, 8.731], [4.183, 2.062, 12.364], [6.097, 9.32, 11.836], [1.415, 1.525, 9.123], [3.611, 1.467, 6.055], [2.461, 5.691, 5.542], [6.302, 6.747, 13.176], [8.666, 0.412, 7.653], [10.114, 3.514, 12.508], [1.766, 6.825, 7.789], [1.52, 10.385, 9.152], [6.324, 6.992, 7.728], [8.087, 4.61, 10.024], [1.945, 4.968, 11.237], [6.371, 1.542, 8.523], [6.106, 6.777, 6.122], [7.42, 9.897, 11.091], [8.414, 3.063, 7.801], [5.112, 5.533, 5.719], [2.996, 9.766, 9.539], [1.471, 6.856, 6.18], [4.937, 10.079, 12.721], [0.5, 9.96, 10.315], [4.819, 0.511, 5.379], [2.804, 5.49, 12.492], [8.879, 8.308, 7.059], [5.911, 3.561, 10.934], [3.632, 4.993, 7.766], [3.628, 3.132, 5.733], [2.274, 0.317, 13.026], [0.255, 2.346, 11.415], [8.041, 0.839, 11.412], [6.796, 8.213, 12.799], [1.202, 9.896, 6.125], [1.726, 8.403, 5.646], [7.301, 4.319, 11.377], [1.096, 9.805, 7.73], [4.09, 7.516, 8.809], [7.354, 10.024, 5.646], [8.503, 3.672, 12.33], [2.313, 5.955, 10.024], [0.952, 2.829, 9.926], [10.402, 6.494, 5.912], [4.12, 9.407, 24.187], [9.376, 9.402, 24.2], [5.266, 0.654, 24.621], [8.572, 2.572, 20.403], [4.288, 3.766, 20.311], [0.34, 2.402, 22.803], [0.219, 2.42, 19.492], [5.592, 5.906, 22.802], [5.262, 4.156, 24.617], [1.675, 7.788, 21.016], [4.116, 5.903, 24.187], [8.122, 2.402, 22.616], [2.892, 9.38, 20.478], [1.458, 0.654, 23.085], [1.761, 4.097, 20.923], [0.491, 7.614, 19.391], [0.993, 7.509, 17.143], [8.368, 5.948, 20.503], [0.343, 9.403, 22.804], [8.118, 5.905, 22.616], [4.279, 0.607, 20.227], [4.442, 5.726, 18.738], [1.36, 9.422, 19.113], [1.452, 7.652, 23.081], [3.212, 7.835, 16.902], [2.74, 2.379, 20.248], [6.911, 7.693, 20.966], [2.826, 0.658, 24.56], [0.363, 0.627, 18.585], [0.02, 7.648, 24.615], [3.262, 5.576, 20.573], [5.262, 7.654, 24.618], [6.936, 6.106, 19.054], [2.846, 9.546, 16.172], [8.081, 0.654, 24.578], [5.574, 7.592, 19.314], [4.117, 2.403, 24.189], [4.748, 3.48, 17.35], [2.865, 5.9, 22.598], [2.128, 2.511, 15.84], [1.454, 4.152, 23.082], [2.871, 9.414, 22.6], [6.753, 4.946, 16.851], [5.598, 9.406, 22.808], [6.29, 4.114, 18.863], [5.019, 0.604, 17.674], [2.823, 4.155, 24.556], [9.374, 2.399, 24.199], [0.337, 5.901, 22.799], [9.706, 6.078, 18.882], [8.077, 7.654, 24.573], [6.708, 4.154, 23.098], [0.019, 4.15, 24.617], [4.234, 7.434, 20.768], [2.87, 2.401, 22.599], [6.923, 0.568, 21.037], [2.823, 7.656, 24.55], [7.022, 4.189, 20.886], [8.086, 9.476, 20.56], [1.808, 0.637, 20.952], [9.372, 5.9, 24.198], [5.452, 7.439, 16.922], [8.076, 4.153, 24.572], [8.126, 9.411, 22.617], [0.35, 4.407, 19.04], [0.024, 0.651, 24.62], [9.659, 9.187, 17.978], [6.712, 0.655, 23.102], [9.629, 4.32, 20.789], [5.596, 2.404, 22.809], [6.707, 7.655, 23.099], [2.376, 1.212, 18.34], [10.249, 6.702, 14.417], [10.476, 3.088, 14.048], [5.699, 0.575, 19.229], [1.77, 6.023, 19.226], [6.507, 2.066, 19.184], [9.237, 0.52, 19.888], [0.536, 0.188, 12.109], [3.557, 4.63, 17.606], [3.773, 8.566, 18.635], [2.339, 3.741, 18.448], [10.372, 9.171, 15.356], [0.425, 4.811, 11.894], [9.418, 7.865, 20.614], [9.931, 8.164, 16.672], [0.111, 8.749, 12.673], [0.456, 2.753, 15.82], [6.837, 6.495, 16.348], [6.866, 6.35, 14.645], [8.28, 3.626, 18.724], [4.205, 1.043, 14.792], [6.56, 9.437, 19.087], [3.137, 5.735, 16.391], [3.343, 0.95, 16.55], [0.579, 8.029, 14.1], [10.419, 1.342, 16.686], [2.332, 7.625, 14.037], [8.418, 7.271, 16.618]]}, "structure_after_r2SCAN": {"cell_angstrom": [10.5, 10.5, 30.0], "elements": "O O O Si O Si O Si O O O Si Si O Si O Si O O Si O O O Si Si O O O Si Si O Si O Si O Si O Si O Si O O Si O Si O O O O Si O O O O O O O O O O Si O Si O Si O O O O O Si O Hf Hf O Hf O O O O O O Hf O Hf Hf O Hf O Hf O O O O O Hf Hf Hf O O Hf O Hf O O O O Hf Hf O O O Hf O O O Hf O O Hf O O O Hf O O O O O O Hf O Hf O O O Hf O O Hf O O Hf O O O V O O O Sn V O O O O O V O V V O O O O O Sn V O O O", "tags": "111010011010001111101001000000111001010101100100101101010011110010001110222112122122121111221112111212121121212122121122212221212111212212121221111111111111111111111111111", "positions_angstrom": [[3.069, 7.952, 11.508], [2.262, 3.53, 10.558], [4.782, 0.969, 10.105], [3.048, 6.274, 8.61], [5.323, 8.66, 10.565], [3.704, 4.766, 6.145], [3.866, 1.414, 7.656], [5.366, 2.022, 11.236], [0.102, 3.889, 16.714], [5.513, 8.206, 5.53], [6.746, 5.682, 11.987], [8.765, 9.824, 6.463], [5.03, 0.634, 8.472], [2.208, 0.648, 5.707], [3.857, 0.708, 13.19], [9.179, 0.653, 12.521], [3.812, 8.456, 10.115], [6.723, 1.526, 12.018], [8.512, 1.55, 10.013], [8.962, 6.721, 6.654], [4.72, 6.841, 13.353], [8.94, 5.704, 7.934], [10.147, 10.12, 5.619], [3.228, 7.003, 12.816], [7.987, 1.631, 8.45], [7.657, 6.452, 5.684], [0.04, 3.918, 9.091], [5.44, 9.821, 7.581], [5.764, 9.775, 5.974], [8.961, 4.293, 8.731], [4.171, 2.051, 12.324], [6.092, 9.29, 11.814], [1.441, 1.528, 9.107], [3.611, 1.467, 6.055], [2.461, 5.691, 5.542], [6.302, 6.725, 13.1], [8.666, 0.412, 7.653], [10.076, 3.49, 12.442], [1.766, 6.825, 7.789], [1.527, 10.388, 9.142], [6.324, 6.992, 7.728], [8.082, 4.59, 10.008], [1.913, 4.965, 11.23], [6.371, 1.542, 8.523], [6.106, 6.777, 6.122], [7.394, 9.876, 11.047], [8.414, 3.063, 7.801], [5.112, 5.533, 5.719], [2.988, 9.757, 9.558], [1.471, 6.856, 6.18], [4.922, 10.059, 12.669], [0.481, 9.97, 10.281], [4.819, 0.511, 5.379], [2.736, 5.497, 12.505], [8.879, 8.308, 7.059], [5.902, 3.525, 10.906], [3.632, 4.993, 7.766], [3.628, 3.132, 5.733], [2.258, 0.318, 12.992], [0.221, 2.325, 11.365], [8.028, 0.806, 11.388], [6.796, 8.212, 12.806], [1.202, 9.896, 6.125], [1.726, 8.403, 5.646], [7.274, 4.309, 11.34], [1.096, 9.805, 7.73], [4.09, 7.516, 8.809], [7.354, 10.024, 5.646], [8.465, 3.673, 12.313], [2.311, 5.944, 10.022], [0.954, 2.824, 9.907], [10.402, 6.494, 5.912], [4.074, 9.224, 23.906], [9.331, 9.219, 23.918], [5.221, 0.47, 24.34], [8.568, 2.435, 20.134], [4.246, 3.563, 20.085], [0.295, 2.218, 22.521], [0.13, 2.28, 19.254], [5.546, 5.722, 22.521], [5.217, 3.973, 24.335], [1.646, 7.62, 20.75], [4.07, 5.72, 23.905], [8.077, 2.219, 22.335], [2.877, 9.189, 20.195], [1.412, 0.47, 22.803], [1.713, 3.927, 20.669], [0.442, 7.466, 19.138], [0.974, 7.416, 16.899], [8.306, 5.786, 20.215], [0.298, 9.22, 22.523], [8.072, 5.722, 22.334], [4.256, 0.396, 20.034], [4.43, 5.456, 18.476], [1.37, 9.252, 18.852], [1.407, 7.469, 22.799], [3.094, 7.735, 16.559], [2.716, 2.214, 20.032], [6.866, 7.5, 20.67], [2.781, 0.475, 24.278], [0.336, 0.45, 18.428], [-0.026, 7.465, 24.333], [3.217, 5.398, 20.288], [5.216, 7.471, 24.336], [6.904, 5.944, 18.713], [2.756, 9.53, 16.004], [8.035, 0.471, 24.296], [5.52, 7.412, 18.986], [4.071, 2.22, 23.908], [4.644, 3.196, 17.088], [2.82, 5.717, 22.316], [2.112, 2.436, 15.704], [1.408, 3.968, 22.801], [2.826, 9.231, 22.318], [6.651, 4.676, 16.601], [5.552, 9.223, 22.526], [6.246, 3.909, 18.579], [4.995, 0.435, 17.515], [2.777, 3.972, 24.274], [9.329, 2.216, 23.918], [0.292, 5.718, 22.518], [9.665, 5.927, 18.63], [8.031, 7.471, 24.291], [6.662, 3.971, 22.817], [-0.026, 3.967, 24.335], [4.204, 7.238, 20.466], [2.824, 2.218, 22.317], [6.835, 0.302, 20.759], [2.778, 7.472, 24.268], [6.969, 4.051, 20.607], [8.072, 9.262, 20.265], [1.727, 0.455, 20.669], [9.326, 5.717, 23.917], [5.4, 7.228, 16.692], [8.031, 3.97, 24.291], [8.081, 9.228, 22.335], [0.312, 4.265, 18.815], [-0.022, 0.468, 24.338], [9.611, 8.978, 17.897], [6.666, 0.472, 22.82], [9.585, 4.184, 20.556], [5.551, 2.221, 22.527], [6.661, 7.472, 22.818], [2.357, 1.099, 18.186], [10.251, 6.72, 14.394], [10.45, 2.981, 13.945], [5.697, 0.386, 19.056], [1.727, 5.877, 18.976], [6.527, 1.887, 18.974], [9.204, 0.366, 19.704], [0.521, 0.16, 12.082], [3.51, 4.426, 17.319], [3.716, 8.355, 18.333], [2.299, 3.614, 18.236], [10.291, 9.178, 15.229], [0.385, 4.798, 11.863], [9.391, 7.668, 20.413], [9.844, 8.032, 16.475], [0.203, 8.688, 12.588], [0.433, 2.623, 15.681], [6.806, 6.272, 16.208], [6.898, 6.197, 14.503], [8.252, 3.488, 18.471], [4.248, 1.012, 14.715], [6.535, 9.251, 18.801], [3.102, 5.575, 16.151], [3.341, 0.895, 16.428], [0.595, 8.046, 14.076], [10.419, 1.213, 16.537], [2.389, 7.61, 14.108], [8.33, 7.139, 16.472]]}, "run_times": ["melt and quench of 2 cells with the learned potential PET-MAD, 64 runs (171 atoms): 2,137 to 6,844 s each on 4 vCPUs (AMD EPYC, Intel Xeon).", "r²SCAN relaxation, 128 runs (171 atoms): 112 to 1,856 s each on 16 vCPUs (AMD EPYC, Intel Xeon).", "HSE06 single point, 4 runs (171 atoms): 634 to 1,281 s each on 16 vCPUs (AMD EPYC, Intel Xeon)."]}